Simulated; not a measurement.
{"formula": "AgGaSn", "space_group": "Imm2", "property": "orbital make-up of the electronic states", "method": {"name": "r²SCAN, with Löwdin's projections of the states", "program": "our DFT code", "known_error": "In our tests on 61 crystals, our DFT code and VASP agreed within 0.05 eV on a centre and 1 point on a share nine times in ten, but another choice of orbitals often changes a share by 10 to 60% of itself, and typically moves a centre by 0.1 eV, or by 0.3 for an early metal's d and 0.7 for a metal's p."}, "notes": ["Our DFT code projects the states on free atoms' orbitals, made orthogonal by Löwdin's method, and our own script averages over energy, so counts and shares are approximate.", "A shell's centre is the mean energy of the middle 80% of its filled states, over all its element's atoms, and its marks are the means around their 10% and 90% points. Its count includes its share of the bonds, so a formally empty shell has one too.", "Energies are from the Fermi level, and states are counted down to −12 eV, or −17 for Ga 4s, Ga 4p, Sn 5s and Sn 5p. A shell may have gaps between its marks, so its centre is a mean and needn't be a level. Weight in a distant band can pull a mark far out, and the centre too.", "Densities of states are of both spins, and are converged to about 5%, except beside narrow peaks and in dips. Those at the Fermi level are averaged over about 0.1 eV, so beside a steep edge they take in its tail.", "The rest of the states lies in shells that aren't named, such as most elements' outer s, or in no orbital, as between the atoms. Most metals' empty p shells aren't projected on, so their neighbours' counts and shares take in part of that weight.", "These states are calculated without spin–orbit coupling, which would split Sn 5p.", "The remaining notes are on the crystal's structure and ground state.", "r²SCAN puts grey tin, the reference for Sn, about 0.1 eV per atom too far below white tin, the metal (against the real difference in Mehl et al., arXiv:2010.07168). So a metal's formation energy can be about 0.1 eV too high for each Sn atom, as our fit to measured intermetallics also finds, with a wide scatter. That changes its energy above the hull only where elemental Sn is a competing phase."], "values": {"filled_shells": {"Ag 4d": {"electrons_per_atom": 9.8, "centre_eV": -5.36, "lower_mark_eV": -6.5, "upper_mark_eV": -4.2}, "Ga 4s": {"electrons_per_atom": 1.3, "centre_eV": -6.3, "lower_mark_eV": -9.6, "upper_mark_eV": -1.6}, "Ga 4p": {"electrons_per_atom": 2.2, "centre_eV": -3.64, "lower_mark_eV": -8.4, "upper_mark_eV": -0.7}, "Sn 5s": {"electrons_per_atom": 1.5, "centre_eV": -7.09, "lower_mark_eV": -9.8, "upper_mark_eV": -2.1}, "Sn 5p": {"electrons_per_atom": 2.5, "centre_eV": -3.12, "lower_mark_eV": -7.4, "upper_mark_eV": -0.6}}, "states_at_the_fermi_level_per_eV_per_atom": 0.27, "mean_states_per_eV_per_atom_in_ranges_from_the_fermi_level": {"−1.5 to 0 eV": 0.38, "−0.3 to 0 eV": 0.31, "0 to 0.3 eV": 0.27, "0 to 1.5 eV": 0.33}, "shares_at_the_fermi_level_percent": {"Sn 5p": 42, "Ga 4p": 30, "Ga 4s": 8, "Ag 4d": 7, "Sn 5s": 7, "the rest": 7}, "states_at_the_fermi_level_per_eV_per_atom_of_its_element": {"Ag 4d": 0.058, "Ga 4s": 0.065, "Ga 4p": 0.24, "Sn 5s": 0.055, "Sn 5p": 0.34}}, "structure": {"cell": {"a": 4.449, "b": 12.093, "c": 4.85}, "sites": [["Ag", "2a", 0, 0, 0], ["Ag", "2b", 0, 0.5, 0.1516], ["Ga", "4d", 0, 0.127, 0.5121], ["Sn", "4d", 0, 0.3483, 0.6445]], "relaxed_in": "r²SCAN", "starting_structure": "a calculated one from the Alexandria database"}, "ground_state": {"method": "r²SCAN", "program": "our DFT code", "energy_above_hull_meV_per_atom": 98, "magnetic_order": "none"}, "notes_on_the_results": {"notes": ["Within 1.5 eV of the Fermi level the density of states, per eV and atom and averaged over about 0.1 eV, is highest (0.46) at the upper end of that range. Within 1.5 eV of the Fermi level it is lowest (0.27) at +0.10 eV."]}, "run_times": {"this_property": ["Our DFT code, r²SCAN single point with density of states (6 atoms, 9×9×9 k-mesh, 16×16×16 k-mesh for the density of states): 68 s on 16 vCPUs (Intel Xeon)."]}}